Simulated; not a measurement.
{"formula": "Sc10As3P3", "space_group": "P-62m", "property": "plasma frequency and Fermi velocity", "method": {"name": "r²SCAN", "program": "The DFT code and BoltzTraP2 26.3.1", "known_error": "In our tests on 28 metals, its plasma frequencies missed the measured ones by 13% in the median and were mostly too high, most of all in the magnets Fe and FeSn, at 1.7 and 2.6 times the measured."}, "notes": ["BoltzTraP2 interpolated the bands from 1513 irreducible k-points. The sums over the Fermi surface are at 300 K, without spin–orbit coupling. The plasma frequency is Drude's, unscreened. All electrons are taken to have one mean free path λ, which isn't calculated. Correlations that make electrons heavier are left out.", "These are the figures of the magnetic order that is given, and can change much with that order."], "caution": "The crystal's structure or ground state is in some doubt; see the notes after the results.", "values": {"plasma_frequency_eV": 2.38, "rms_fermi_velocity_1e5_m_per_s": 2.4, "resistivity_times_mean_free_path_1e-16_ohm_m2": 22.9, "lowest_plasma_frequency_eV": 2.03, "highest_plasma_frequency_eV": 2.95, "resistivity_times_mean_free_path_along_best_axis_1e-16_ohm_m2": 16.4, "resistivity_times_mean_free_path_along_worst_axis_1e-16_ohm_m2": 28.6}, "structure": {"cell": {"a": 7.829, "c": 5.628}, "sites": [["Sc", "3f", 0.2504, 0, 0], ["Sc", "3g", 0.7493, 0, 0.5], ["Sc", "4h", "1/3", "2/3", 0.2545], ["As", "3f", 0.614, 0, 0], ["P", "3g", 0.3823, 0, 0.5]], "relaxed_in": "r²SCAN", "starting_structure": "a calculated one from the Alexandria database"}, "ground_state": {"method": "r²SCAN", "program": "dft", "energy_above_hull_meV_per_atom": 22, "magnetic_order": "antiferromagnetic", "kind_of_order_is_decided_in_this_method": false}, "notes_on_the_results": {"notes": ["The plasma frequency is 2.03 eV in the ab plane and 2.95 along c, with a root mean square of 2.38. On their own k-mesh, these sums have 0.70 states per eV and atom at the Fermi level.", "The resistivity times λ is 28.6 × 10⁻¹⁶ Ω m² in the ab plane and 16.4 along c, with a harmonic mean of 22.9.", "The remaining notes are on the crystal's structure and ground state.", "The magnetic order is undecided, since the lowest states are too close to rank with confidence. DFT often gives a metal weak moments that the real one lacks, so this one's may not be real."]}, "run_times": {"this_property": ["r²SCAN single point with band energies, 10 runs (16 atoms, 441 k-points, spin-polarised): from 29 s (bands at 40 k-points) to 3.2 min (bands at 320 k-points) on 16 vCPUs (AMD EPYC), summing to 18 min.", "BoltzTraP2, band interpolation and Boltzmann transport, 5 runs (16 atoms, 14 bands): from 4 s (40 irreducible k-points) to 26 s (1,513 irreducible k-points) on 4 vCPUs, summing to 44 s.", "Together these used 5.0 vCPU-hours."]}}